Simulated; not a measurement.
{"formula": "Sc4GeSe3", "space_group": "I4/mmm", "property": "band gap", "method": {"name": "HSE06, without phonons or spin–orbit coupling", "program": "dft", "known_error": "In our tests HSE06 closed several narrow gaps, of up to 0.3 eV, and an optical one of 0.75 eV. A zero can also be false where the real crystal has a lower symmetry."}, "notes": ["The calculation keeps the crystal's symmetry, so it could miss a gap that needs orbitals or charges to order, or atoms to pair."], "values": {"band_gap_eV": 0.0}, "structure": {"cell": {"a": 5.463, "c": 11.009}, "sites": [["Sc", "4c", 0, 0.5, 0], ["Sc", "4e", 0, 0, 0.2401], ["Ge", "2a", 0, 0, 0], ["Se", "2b", 0, 0, 0.5], ["Se", "4d", 0, 0.5, 0.25]], "relaxed_in": "r²SCAN", "starting_structure": "a calculated one from the Alexandria database"}, "ground_state": {"method": "r²SCAN", "program": "dft", "energy_above_hull_meV_per_atom": 0, "band_gap_eV": 0.0, "magnetic_order": "none"}, "run_times": {"this_property": ["HSE06 single point with band energies (8 atoms, 5×5×5 k-mesh, bands at 6 k-points): 64 s on 16 vCPUs (AMD EPYC)."]}}